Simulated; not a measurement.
{"formula": "RbPd2Se3", "space_group": "R-3m", "property": "refractive index and optical absorption", "method": {"name": "r²SCAN+rVV10 by independent particles, moved to HSE06's gap, without excitons, local fields, phonons or spin–orbit coupling", "program": "dft", "known_error": "In our tests on 54 crystals with direct gaps over 1.2 eV, it missed the refractive index measured below the gap by 3% on average, while Abbe numbers were about a quarter too high, and absorption near the edge was often only half the measured."}, "notes": ["The onsets share the error of HSE06's gap. In our tests on nine compounds of Pd, Pt or Ir without moments, none an oxide, fluoride or chloride, HSE06 missed the measured gap by 0.3 eV on average, either way.", "Coordinates of k are in the reciprocal axes of the conventional cell."], "caution": "Some of these results are doubtful; see the notes after them.", "structure": {"cell": {"a": 7.301, "c": 20.203}, "sites": [["Rb", "6c", 0, 0, 0.2001], ["Pd", "3a", 0, 0, 0], ["Pd", "9e", 0.5, 0, 0], ["Se", "18h", 0.1628, 0.8372, 0.6024]], "relaxed_in": "r²SCAN+rVV10", "starting_structure": "a calculated one from the Open Quantum Materials Database"}, "values": {"refractive_index_at_long_wavelengths": 3.22, "electronic_permittivity": 10.4, "refractive_index_at_589_nm": 3.01, "refractive_index_at_589_nm_by_polarisation": {"across c": 3.16, "along c": 2.85}, "birefringence_at_long_wavelengths": 0.762, "birefringence_at_589_nm": 0.313, "abbe_number": null, "onset_of_direct_absorption_at_1_per_μm_eV": 1.32, "onset_above_band_gap_eV": 0.03, "onset_of_direct_absorption_at_10_per_μm_eV": 1.67, "direct_absorption_at_589_nm_per_μm": 30, "efficiency_of_an_ideal_solar_cell_0.5_μm_thick_by_direct_absorption_percent": 32.1}, "ground_state": {"method": "r²SCAN+rVV10", "program": "dft", "energy_above_hull_meV_per_atom": 0, "magnetic_order": "none"}, "notes_on_the_results": {"notes": ["Every transition is moved up by 0.47 eV, which makes the least direct gap 1.31 eV, as in HSE06. The band gap in HSE06 is 1.29 eV, and without phonons nothing is absorbed between the two.", "The transition across r²SCAN+rVV10's least direct gap, at the zone-boundary point k = (0, 0.5, 1), is weak: its Kane energy 2|p|²/m is 0.89 eV, as a mean over polarisations (0.99 across c and 0.70 along c). That is summed over the 2 transitions within about 0.03 eV of the lowest. The first transition at that point whose mean Kane energy is 1 eV or more lies 0.40 eV higher.", "The polarisations' onsets lie close together: their spread, from where one reaches 1 per μm to where all do, is 0.01 eV.", "Up to 8 eV, the mean ε₂, smoothed by 0.1 eV, has peaks of 12 at 1.9 eV, 15 at 2.8 eV and 5.8 at 5.6 eV.", "Light of 589 nm lies above the direct gap, so the index there is the real part of a complex one, which we haven't tested and which can change fast with the wavelength. The mean index doesn't rise from 656 nm to 486, where it is 3.95 and 3.66, so it has no Abbe number.", "Sunlight (AM1.5G) offers 36.2 mA/cm² above the band gap of 1.29 eV, of which a film 500 nm thick on a mirror, with no reflection at its front, absorbs 35.2. With only the radiative loss of a perfect absorber with that gap, a film's efficiency would be 32.1%.", "Spin–orbit coupling, which is left out, narrows the least direct gap by 0.16 eV, and may move the onsets by as much.", "The remaining notes are on the crystal's structure and ground state.", "At its size, the gap in r²SCAN+rVV10 is typically 20 to 40% too narrow, by our tests, and can be under half the real one."]}, "run_times": {"this_property": ["HSE06 single point (12 atoms, 4×4×4 k-mesh): 17 s on 16 vCPUs (AMD EPYC).", "r²SCAN+rVV10 single point with independent-particle optics (12 atoms, 4×4×4 k-mesh, 170 bands, k·p interpolation between the k-points): 72 s on 4 vCPUs (Intel Xeon).", "r²SCAN+rVV10 single point with independent-particle optics (12 atoms, 4×4×4 k-mesh, 1 k-point for the optics, 39 empty bands): 40 s on 4 vCPUs (Intel Xeon).", "Together these used 12 vCPU-minutes."]}}